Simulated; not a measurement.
{"formula": "C10H8Cl2I2N2Pt", "space_group": "C2/c", "property": "refractive index and optical absorption", "method": {"name": "r²SCAN+rVV10 by independent particles, moved to HSE06's gap, without excitons, local fields, phonons or spin–orbit coupling", "program": "dft", "known_error": "In our tests on three crystals of molecules or rare-gas atoms the refractive index was 6 to 9% too high, partly because their relaxed cells are denser than the measured ones."}, "notes": ["If p, d or f levels of Pt and I form a band edge, spin–orbit coupling mixes them, which can brighten a weak or forbidden transition, though not one that parity forbids.", "If this gap lies between the filled and the empty d levels of Pt, excitations within that shell can absorb light far below it.", "The onsets rest on HSE06's gap, which is too narrow in such crystals, and leave out excitons, which lower a real edge and so take back much of that error, or reverse it. In our two tests, that gap lay 0.3 and 0.4 eV above the measured edge of absorption.", "Coordinates of k are in the reciprocal axes of the conventional cell.", "The remaining notes are on the crystal's structure and ground state.", "In a crystal of molecules, the gap in r²SCAN+rVV10 was typically 35 to 45% narrower than by G₀W₀ in our tests.", "With spin–orbit coupling a gap in r²SCAN+rVV10 is usually too narrow, so it needn't be nearer the real one than the gap without."], "caution": "Some of these results are doubtful; see the notes after them.", "values": {"refractive_index_at_long_wavelengths": 1.96, "electronic_permittivity": 3.84, "refractive_index_at_589_nm": 2.03, "refractive_index_at_589_nm_by_polarisation": {"along b": 1.84, "at 9° from c": 2.0, "nearly perpendicular to the bc plane": 2.22}, "birefringence_at_long_wavelengths": 0.339, "birefringence_at_589_nm": 0.385, "abbe_number": 20, "onset_of_direct_absorption_at_1_per_μm_eV": 3.72, "onset_above_band_gap_eV": 0.08, "onset_of_direct_absorption_at_10_per_μm_eV": 4.22, "direct_absorption_at_589_nm_per_μm": 0, "efficiency_of_an_ideal_solar_cell_0.5_μm_thick_by_direct_absorption_percent": 0.4}, "structure": {"cell": {"a": 25.175, "b": 4.149, "c": 16.248, "beta": 126.17}, "sites": [["N", "8f", 0.0685, 0.0933, 0.1489], ["H", "8f", 0.0039, 0.3892, 0.152], ["H", "8f", 0.0823, 0.497, 0.3397], ["H", "8f", 0.1392, 0.1859, 0.656], ["H", "8f", 0.1931, 0.2485, 0.4369], ["Pt", "4a", 0, 0, 0], ["C", "8f", 0.0526, 0.2844, 0.1984], ["C", "8f", 0.0964, 0.3431, 0.3017], ["C", "8f", 0.1291, 0.0369, 0.6999], ["C", "8f", 0.1586, 0.2065, 0.3557], ["C", "8f", 0.1753, 0.0188, 0.3034], ["I", "8f", 0.2295, 0.3296, 0.1193], ["Cl", "8f", 0.0748, 0.1185, 0.9662]], "relaxed_in": "r²SCAN+rVV10", "starting_structure": "a measured one from the Crystallography Open Database"}, "ground_state": {"method": "r²SCAN+rVV10", "program": "dft", "energy_above_hull_meV_per_atom": 302, "magnetic_order": "none"}, "notes_on_the_results": {"notes": ["Every transition is moved up by 1.04 eV, which makes the least direct gap 3.72 eV, as in HSE06. The band gap in HSE06 is 3.64 eV, and without phonons nothing is absorbed between the two.", "The transition across r²SCAN+rVV10's least direct gap, at the zone-boundary point k = (1, 0, 0), is weak: its Kane energy 2|p|²/m is 0.08 eV, as a mean over polarisations. That is summed over the 2 transitions within about 0.03 eV of the lowest. The first transition at that point whose mean Kane energy is 1 eV or more lies 1.35 eV higher.", "The polarisations' onsets lie close together: their spread, from where one reaches 1 per μm to where all do, is 0.06 eV.", "Up to 11 eV, the mean ε₂, smoothed by 0.1 eV, has peaks of 3.1 at 5.0 eV, 5.4 at 6.9 eV and 3.6 at 9.1 eV.", "Spin–orbit coupling, which is left out, narrows the least direct gap by 0.28 eV, and may move the onsets by as much."]}, "run_times": {"this_property": ["HSE06 single point with band energies (50 atoms, 12 k-points, bands at 5 k-points): 80 s on 32 vCPUs (Intel Xeon).", "r²SCAN+rVV10 single point with independent-particle optics (50 atoms, 40 k-points, 20-point k-mesh for the optics, 281 bands, k·p interpolation between the k-points): 2.1 min on 16 vCPUs (Intel Xeon).", "r²SCAN+rVV10 single point with independent-particle optics (50 atoms, 40 k-points, 1 k-point for the optics, 88 empty bands): 42 s on 16 vCPUs (Intel Xeon).", "Together these used 88 vCPU-minutes."]}}